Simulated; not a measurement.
{"material": "amorphous SiO₂/largely crystalline HfO₂ with an oxide layer of 75% La and 25% Rb", "family": "dipole layers between amorphous silica and largely crystalline hafnia", "design": {"dopant": "Rb", "codopant": "La", "share": 75}, "added_cations_1e14_per_cm2": {"La": 5.44, "Rb": 1.81}, "method": "Learned potentials made this structure. NEP89 quenched the two films, and PET-MAD relaxed them, and then, with every mass set to 25 u, melted the middle of the stack at 5000 K, held it at 3200 K for 4.5 ps, cooled it to 1400 K in 9 ps and then to 100 K, and relaxed it. r²SCAN at 500 eV (PAW, Γ point, dipole correction) then relaxed it for up to 12 steps, towards 0.12 eV/Å. Atoms tagged 0 stayed where the potentials put them, and those tagged 2 moved as one body. The undoped stacks' and crystalline oxides' values were calculated beforehand in the DFT code, with the same PAW files. A threshold shift is the vacuum step of a blank, which is the same stack with a layer of HfO₂, less this stack's.", "check_against_measurements": "This method missed its check: for six elements, differences between mean shifts were 0.32 V off, where 0.25 was allowed and predicting no change gives 0.44. That supports a large change's direction, and not its size. The other quantities are unchecked. No measured shift was compared for Rb.", "limits": "There is no silicon channel, gate metal or fixed charge, and the layer was put at the interface by hand. The potentials have no explicit long-range electrostatics. PET-MAD's energies favour large dipoles more than r²SCAN's do, so it probably exaggerates differences between layers. The slab's free faces can set its gap. The melt's height is fixed by an assumed volume for each oxide, which the added thickness mostly repeats.", "note": "This is one small glass. Its step scatters from glass to glass by 0.6 to 1.2 V, depending on the layer, so only the mean of many is a prediction. A state's shares are as the DFT code divides it among the atoms, and another division would give other shares.", "zero_of_the_shifts": "The blank only adds HfO₂ to HfO₂, which should shift nothing, yet its vacuum step lies 0.26 ± 0.05 V from that of the stack with no layer, for an unknown cause. So the zero of these shifts is unsure by about that much, and those from the blank were mostly more negative than the measured ones.", "threshold_shift_of_all_cells_V": {"mean": -1.153, "standard_error": 0.085, "cells": 126, "mean_from_the_stack_with_no_layer": -0.885}, "r2SCAN": {"vacuum_step_hafnia_less_silica_eV": -0.802, "slab_gap_eV": 3.963, "highest_filled_state_shares": {"O": 0.96, "Si": 0.01, "Hf": 0.01, "La": 0.02, "Rb": 0.0}, "lowest_empty_state_shares": {"O": 0.43, "Si": 0.0, "Hf": 0.56, "La": 0.01, "Rb": 0.0}, "threshold_shift_V": -0.873, "largest_force_left_eV_per_angstrom": 0.106, "dopants": {"La": {"effective_coordination_number": 5.37, "oxygen_bond_angstrom": 2.428, "share_of_its_oxygens_on_Si": 0.5, "share_of_its_oxygens_on_Hf": 0.58}, "Rb": {"effective_coordination_number": 4.65, "oxygen_bond_angstrom": 2.813, "share_of_its_oxygens_on_Si": 0.7, "share_of_its_oxygens_on_Hf": 0.4}}, "Si_O_Si_bridges": 39, "oxygens_on_one_Si": 18, "O_O_bonds": 0}, "structure_from_the_learned_potentials": {"cell_angstrom": [10.5, 10.5, 30.0], "elements": "O O O Si O O O Si Si Si O O O O Si O O O O O O O O O O Si Si O O O Si Si O Si O O Si O O O Si Si Si O Si O O Si O O O O O O O O Si O Si O O Si Si O Si O Si Si O Si O O O Hf O O Hf O O Hf O O O Hf O O Hf Hf Hf O O Hf Hf O O O Hf Hf O O O O O O O Hf O Hf Hf Hf O O O O O O O Hf O O Hf O O Hf O Hf O O O Hf Hf O Hf O O O O O O O O Hf Hf O La La O Rb La O O O La Rb La O O O O La O O", "tags": "100111011010110110000010100110101110001000001010011100100010110000110111221221111112122221112211212222122111121212221111221121111111212112222121111111111111111111", "positions_angstrom": [[6.172, 9.205, 12.507], [8.244, 7.063, 5.342], [1.873, 1.411, 7.161], [2.133, 2.825, 11.418], [7.764, 3.334, 16.727], [2.662, 6.38, 10.301], [1.326, 9.439, 7.431], [6.83, 5.543, 11.094], [9.866, 2.776, 9.754], [7.905, 9.722, 8.638], [5.361, 3.245, 16.875], [9.821, 8.393, 6.62], [7.216, 6.653, 12.162], [2.004, 3.44, 12.859], [4.308, 3.884, 6.551], [4.658, 10.468, 10.894], [5.884, 2.893, 10.022], [9.495, 9.501, 8.967], [7.973, 9.884, 5.427], [5.726, 4.216, 5.827], [7.394, 2.097, 5.695], [3.8, 10.243, 7.656], [7.167, 8.524, 16.083], [7.485, 3.846, 7.744], [7.434, 5.836, 9.587], [7.238, 3.66, 6.131], [0.405, 1.994, 6.911], [6.996, 0.406, 17.412], [7.436, 4.119, 11.627], [1.698, 5.361, 7.898], [1.141, 6.649, 19.36], [2.68, 9.256, 8.278], [3.26, 3.682, 10.598], [3.043, 10.29, 11.15], [2.621, 1.283, 11.568], [7.784, 0.582, 7.757], [1.443, 4.853, 6.367], [3.001, 4.612, 5.856], [6.803, 1.605, 12.242], [8.394, 4.509, 5.352], [8.338, 4.94, 8.602], [3.43, 1.327, 7.551], [1.965, 6.646, 8.837], [0.536, 7.417, 8.894], [5.757, 9.245, 10.964], [4.382, 4.26, 8.155], [9.5, 4.328, 9.54], [0.031, 8.687, 8.023], [7.431, 8.528, 7.599], [2.33, 9.695, 9.819], [2.808, 9.437, 12.485], [4.442, 8.862, 14.918], [0.649, 3.451, 6.274], [0.347, 5.81, 5.564], [7.027, 9.611, 9.98], [4.195, 2.248, 6.464], [9.213, 5.822, 5.879], [9.158, 5.789, 7.506], [7.11, 2.619, 11.06], [9.852, 1.128, 6.031], [6.44, 3.214, 14.431], [7.47, 10.143, 16.041], [8.248, 0.815, 6.203], [3.086, 7.684, 8.218], [8.273, 8.459, 6.184], [10.147, 2.132, 8.306], [4.113, 6.658, 11.075], [4.401, 3.311, 9.505], [3.798, 1.894, 9.023], [6.467, 3.936, 15.842], [0.677, 2.719, 10.673], [4.905, 7.958, 10.434], [9.111, 1.03, 22.382], [5.188, 9.866, 23.083], [4.66, 6.357, 20.517], [3.914, 2.724, 24.28], [5.387, 6.187, 22.77], [1.332, 5.108, 18.912], [9.429, 7.946, 22.01], [2.439, 5.644, 17.047], [0.461, 2.118, 20.898], [7.266, 8.598, 19.106], [4.975, 1.334, 18.617], [2.807, 7.749, 24.027], [8.954, 0.149, 15.636], [1.019, 4.4, 22.587], [5.281, 2.654, 22.74], [7.741, 0.987, 23.918], [0.35, 6.396, 22.57], [4.529, 8.901, 18.254], [5.893, 3.758, 19.813], [9.252, 1.368, 20.069], [2.567, 4.403, 23.889], [3.368, 9.704, 24.475], [8.756, 3.655, 22.078], [7.239, 6.727, 21.681], [10.449, 2.598, 22.847], [1.799, 1.127, 19.603], [5.986, 8.135, 23.572], [6.836, 5.974, 24.267], [3.773, 4.307, 22.244], [6.302, 4.372, 22.363], [2.982, 6.352, 15.275], [8.701, 9.508, 23.88], [1.113, 8.344, 23.117], [4.035, 4.523, 19.947], [4.161, 5.257, 18.123], [3.469, 9.701, 16.535], [7.864, 4.749, 20.573], [7.962, 7.608, 23.441], [0.894, 7.145, 13.458], [9.11, 2.657, 24.4], [1.674, 6.934, 20.888], [1.436, 2.733, 24.452], [1.538, 6.158, 24.331], [1.091, 0.741, 22.912], [1.941, 9.04, 15.577], [5.963, 10.125, 19.237], [7.27, 1.074, 19.845], [2.25, 9.836, 20.361], [10.198, 9.837, 22.318], [3.841, 7.777, 22.368], [9.608, 9.866, 20.406], [6.71, 2.422, 18.341], [6.125, 0.044, 24.658], [2.584, 7.969, 13.967], [5.087, 9.418, 20.893], [0.029, 1.378, 18.549], [0.516, 5.625, 16.416], [3.446, 8.236, 20.292], [3.592, 2.272, 17.268], [2.961, 2.793, 19.353], [7.873, 4.3, 23.765], [3.946, 6.88, 12.668], [6.404, 0.925, 22.353], [10.322, 7.472, 18.927], [7.77, 6.038, 19.027], [6.635, 2.739, 24.248], [9.266, 6.033, 23.778], [3.791, 0.927, 22.404], [3.992, 6.015, 24.289], [8.734, 7.627, 20.071], [2.666, 1.123, 24.051], [9.605, 5.775, 20.851], [4.96, 0.722, 13.529], [10.19, 3.646, 17.297], [2.398, 7.369, 18.511], [9.571, 8.154, 11.645], [6.071, 7.393, 14.07], [3.93, 0.987, 15.726], [6.64, 0.324, 14.812], [2.308, 3.647, 16.588], [0.988, 4.938, 14.164], [10.049, 8.234, 16.31], [8.412, 1.942, 14.213], [6.384, 5.553, 15.833], [8.504, 3.236, 19.297], [5.197, 5.442, 10.845], [2.488, 0.6, 17.776], [6.063, 6.902, 17.809], [8.536, 2.081, 10.396], [9.996, 3.355, 15.002]]}, "structure_after_r2SCAN": {"cell_angstrom": [10.5, 10.5, 30.0], "elements": "O O O Si O O O Si Si Si O O O O Si O O O O O O O O O O Si Si O O O Si Si O Si O O Si O O O Si Si Si O Si O O Si O O O O O O O O Si O Si O O Si Si O Si O Si Si O Si O O O Hf O O Hf O O Hf O O O Hf O O Hf Hf Hf O O Hf Hf O O O Hf Hf O O O O O O O Hf O Hf Hf Hf O O O O O O O Hf O O Hf O O Hf O Hf O O O Hf Hf O Hf O O O O O O O O Hf Hf O La La O Rb La O O O La Rb La O O O O La O O", "tags": "100111011010110110000010100110101110001000001010011100100010110000110111221221111112122221112211212222122111121212221111221121111111212112222121111111111111111111", "positions_angstrom": [[6.123, 9.277, 12.504], [8.244, 7.063, 5.342], [1.873, 1.411, 7.161], [2.11, 2.851, 11.417], [7.484, 3.427, 16.612], [2.661, 6.386, 10.298], [1.326, 9.439, 7.431], [6.816, 5.562, 11.101], [9.85, 2.771, 9.752], [7.905, 9.722, 8.638], [5.068, 3.398, 16.793], [9.821, 8.393, 6.62], [7.194, 6.665, 12.177], [2.003, 3.456, 12.862], [4.308, 3.884, 6.551], [4.623, 10.485, 10.839], [5.875, 2.918, 9.991], [9.495, 9.501, 8.967], [7.973, 9.884, 5.427], [5.726, 4.216, 5.827], [7.394, 2.097, 5.695], [3.8, 10.243, 7.656], [6.969, 8.663, 16.07], [7.485, 3.846, 7.744], [7.434, 5.841, 9.591], [7.238, 3.66, 6.131], [0.405, 1.994, 6.911], [6.862, 0.544, 17.425], [7.427, 4.128, 11.606], [1.698, 5.361, 7.898], [0.867, 6.798, 19.301], [2.68, 9.256, 8.278], [3.23, 3.698, 10.575], [3.016, 10.316, 11.116], [2.616, 1.313, 11.546], [7.784, 0.582, 7.757], [1.443, 4.853, 6.367], [3.001, 4.612, 5.856], [6.737, 1.636, 12.219], [8.394, 4.509, 5.352], [8.338, 4.94, 8.602], [3.43, 1.327, 7.551], [1.965, 6.646, 8.837], [0.536, 7.417, 8.894], [5.733, 9.282, 10.957], [4.382, 4.26, 8.155], [9.499, 4.326, 9.536], [0.031, 8.687, 8.023], [7.431, 8.528, 7.599], [2.292, 9.713, 9.802], [2.766, 9.478, 12.453], [4.264, 8.926, 14.945], [0.649, 3.451, 6.274], [0.347, 5.81, 5.564], [7.018, 9.62, 9.976], [4.195, 2.248, 6.464], [9.213, 5.822, 5.879], [9.158, 5.789, 7.506], [7.086, 2.633, 11.038], [9.852, 1.128, 6.031], [6.138, 3.343, 14.331], [7.272, 10.279, 16.035], [8.248, 0.815, 6.203], [3.086, 7.684, 8.218], [8.273, 8.459, 6.184], [10.147, 2.132, 8.306], [4.103, 6.683, 11.079], [4.384, 3.317, 9.502], [3.798, 1.894, 9.023], [6.181, 4.05, 15.75], [0.649, 2.714, 10.689], [4.901, 7.976, 10.436], [8.778, 1.191, 22.315], [4.855, 10.028, 23.016], [4.353, 6.503, 20.452], [3.581, 2.885, 24.213], [5.054, 6.348, 22.703], [1.108, 5.246, 18.896], [9.091, 8.114, 21.938], [2.185, 5.796, 17.004], [0.148, 2.266, 20.824], [6.963, 8.736, 19.073], [4.702, 1.437, 18.455], [2.474, 7.91, 23.959], [8.748, 0.242, 15.558], [0.686, 4.561, 22.52], [4.948, 2.815, 22.673], [7.408, 1.148, 23.851], [0.017, 6.557, 22.503], [4.257, 9.042, 18.196], [5.56, 3.881, 19.748], [8.934, 1.528, 19.994], [2.234, 4.564, 23.822], [3.035, 9.865, 24.408], [8.421, 3.808, 22.008], [6.916, 6.876, 21.618], [10.116, 2.759, 22.78], [1.479, 1.274, 19.506], [5.654, 8.296, 23.504], [6.503, 6.136, 24.2], [3.441, 4.468, 22.177], [5.969, 4.534, 22.296], [2.801, 6.415, 15.231], [8.368, 9.669, 23.813], [0.78, 8.506, 23.05], [3.702, 4.667, 19.876], [3.894, 5.406, 18.062], [3.198, 9.838, 16.456], [7.512, 4.881, 20.507], [7.629, 7.77, 23.374], [0.816, 7.154, 13.351], [8.777, 2.818, 24.332], [1.358, 7.109, 20.83], [1.103, 2.894, 24.385], [1.205, 6.319, 24.264], [0.758, 0.902, 22.844], [1.726, 9.136, 15.451], [5.684, 10.27, 19.198], [6.933, 1.253, 19.825], [1.975, 10.0, 20.272], [9.866, 9.998, 22.251], [3.508, 7.938, 22.301], [9.324, 10.038, 20.332], [6.419, 2.555, 18.255], [5.792, 0.205, 24.59], [2.46, 8.017, 13.924], [4.79, 9.571, 20.842], [-0.294, 1.56, 18.467], [0.272, 5.789, 16.368], [3.15, 8.392, 20.229], [3.3, 2.392, 17.166], [2.687, 2.902, 19.262], [7.54, 4.462, 23.698], [3.896, 6.931, 12.661], [6.072, 1.087, 22.286], [10.028, 7.58, 18.861], [7.461, 6.171, 18.962], [6.302, 2.9, 24.181], [8.933, 6.194, 23.71], [3.458, 1.089, 22.337], [3.659, 6.176, 24.222], [8.437, 7.751, 20.007], [2.334, 1.284, 23.984], [9.271, 5.917, 20.802], [4.782, 0.86, 13.502], [9.912, 3.834, 17.26], [2.106, 7.526, 18.44], [9.53, 8.124, 11.565], [5.968, 7.498, 14.047], [3.631, 1.118, 15.617], [6.384, 0.497, 14.874], [2.019, 3.797, 16.525], [0.899, 4.958, 14.148], [9.857, 8.37, 16.253], [8.198, 2.082, 14.226], [6.158, 5.674, 15.777], [8.188, 3.395, 19.22], [5.181, 5.461, 10.86], [2.18, 0.731, 17.683], [5.765, 7.064, 17.748], [8.511, 2.084, 10.379], [9.791, 3.515, 14.96]]}, "run_times": ["melt and quench of 2 cells with the learned potential PET-MAD, 64 runs (162 atoms): 1,971 to 5,144 s each on 4 vCPUs (AMD EPYC, Intel Xeon).", "r²SCAN relaxation, 126 runs (162 atoms): 99 to 1,410 s each on 16 vCPUs (AMD EPYC, Intel Xeon).", "HSE06 single point, 4 runs (162 atoms): 381 to 1,614 s each on 16 vCPUs (AMD EPYC, Intel Xeon)."]}